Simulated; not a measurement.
{"material": "AlN with Gd on 8.33% of the cation sites, as a (0001) film at +2% biaxial strain", "series": ["AlN with 4 X on cation sites, in a cell of 48 formula units, as a film at +2% strain: the element X changes", "AlN with 4 Gd on cation sites, in a cell of 48 formula units, as a film: the strain changes", "AlN with n Gd on cation sites, in a cell of 48 formula units, as a film at +2% strain: the number n changes"], "method": "Plane-wave PAW DFT in our DFT code, with static nuclei, in a neutral periodic cell of 48 formula units, Al44Gd4N48. Structures were searched with the learned potential PET-MAD, which also proposed the steps, and relaxed on r²SCAN+rVV10's forces at the k-point (¼, ¼, ¼). Values in r²SCAN, PBEsol and LDA are each relaxed again in that functional, on its own lattice, and HSE06's are single points on the r²SCAN+rVV10 structures. Energies, gaps and charges are taken on four k-points that include Γ, after a search for lower electronic states, which also tries spin in the main method, and in the others if the gap is narrow. A gap is between the last filled and the first empty level there, a defect's included. The smooth cutoff is centred at 570 eV, or 510 eV in HSE06. The film is a bulk cell with no surfaces, whose plane is held at this strain from the same composition's stress-free wurtzite phase (positive is tensile). Its height is free. The cations are in one fixed quasi-random arrangement. The 4f shell of Gd is held in the core. Coordinations are Hoppe's effective ones, with their weighted bond lengths. The dopants' and vacancies' sites aren't searched again in the reversed state, so it can differ in energy. Uniform reversal is a climbing elastic band on which the columns of atoms along c are held in step. The atoms are otherwise free. A barrier is its top over the starting state. That top wasn't tested for a second unstable direction, so a lower way may lie beside it. The polarisation is half the charge that a reversal moves along c, by Berry phases. Those phases, and the images' and the reversed state's energies, are at (¼, ¼, ¼). The steepest slope is the field along c at which the band's own path would run downhill throughout. Nothing is relaxed in a field, so it only estimates the intrinsic coercive field. Real films switch by nuclei and moving walls, at lower fields. The free path holds no atoms, and its barrier depends on the cell's size. It was searched with PET-MAD, on which its way between the saddles rests. The other methods have only the saddle that is highest in the main one.", "known_errors": ["The checks against measurements give mean differences, for r²SCAN+rVV10 unless another method is named. Our marks were set beforehand. A value's is in brackets, and changes between compositions or stresses have to be within 50% of their size, with 80% going the right way.", "The polarisation, against the remanent one of AlScN, AlBN, AlYN, AlGdN, GaScN and ZnMgO films: 7% off on 15 values (mark 10%); the changes are 37% off; 6 of 6 go the right way. This met our marks.", "The steepest slope of a uniform reversal's energy against its polarisation, in stress-free cells, against alloy films' coercive fields: 4.0 times as large on 9 values (mark 50%). This missed our marks. In clamped AlScN it's 6 times. Films switch by nuclei and moving walls.", "That slope's relative changes, against those of coercive fields: the changes are 39% off; 12 of 14 go the right way. This met our marks.", "Barriers have no measured values. Other dopants weren't checked, nor the effects of vacancies.", "VASP's r²SCAN+rVV10 differs by 1% on 6 barriers (of 228 meV per formula unit on average).", "In undoped crystals, on 24 barriers (of 409 meV per formula unit on average), the differences from the RPA are 3% for r²SCAN+rVV10, 4% for r²SCAN, 8% for PBEsol, 4% for LDA and 2% for HSE06.", "The free path is searched twice, the second time harder, and the lower sound one is kept. ", "Our DFT code warns that the Berry phases' mesh is coarse, but 2×2×4 k-points changed 7 polarisations by 0.2% at most.", "Another quasi-random arrangement of the dopants changed 12 uniform barriers by 4% on average, and 19 meV per formula unit at most."], "starting_state": {"r²SCAN+rVV10": {"a_A": 3.232, "c_A": 4.964, "c_over_a": 1.536, "mean_u": 0.3903, "least_and_most_buckling_of_a_column_A": [0.35, 0.61], "volume_per_cation_site_A3": 22.46, "by_element": {"Al": {"coordination": 4.0, "bond_A": 1.918, "bader_charge_e": 2.49}, "Gd": {"coordination": 4.2, "bond_A": 2.246, "bader_charge_e": 1.89}, "N": {"coordination": 3.8, "bond_A": 1.925, "bader_charge_e": -2.44}}, "mean_stress_in_the_plane_GPa": 7.7}, "gap_eV": {"r²SCAN+rVV10": 3.93, "HSE06": 4.68}}, "uniform_reversal": {"by the layered hexagonal structure": {"motion": "Each buckled layer flattens, and buckles the other way.", "barrier_meV_per_formula_unit": {"r²SCAN+rVV10": 288.0, "r²SCAN": 294.7, "PBEsol": 249.6, "LDA": 252.8, "HSE06": 286.2}, "polarisation_uC_per_cm2": {"r²SCAN+rVV10": 117.6, "r²SCAN": 117.6, "PBEsol": 115.9, "LDA": 117.6}, "steepest_slope_as_a_field_there_and_back_MV_per_cm": {"r²SCAN+rVV10": [27.8, 27.7], "r²SCAN": [28.1, 27.8], "PBEsol": [24.6, 24.5], "LDA": [25.4, 25.2]}, "reversed_state's_energy_meV_per_formula_unit": {"r²SCAN+rVV10": 0.7, "r²SCAN": 0.7, "PBEsol": 0.5, "LDA": 0.6}, "r²SCAN+rVV10": {"anions'_mean_travel_against_the_cations_A": 1.088, "effective_charge_of_an_anion_over_that_travel_e": -3.03, "images": {"charge_switched_uC_per_cm2": [0.0, 7.9, 19.0, 34.7, 57.1, 85.7, 117.5, 149.2, 177.8, 200.4, 216.2, 227.3, 235.1], "energy_meV_per_formula_unit": [0.0, 15.2, 55.9, 116.5, 191.8, 260.2, 288.1, 260.4, 192.2, 116.9, 56.4, 15.8, 0.7], "largest_force_left_eV_per_A": 0.08}}, "top": {"r²SCAN+rVV10": {"a_A": 3.232, "c_A": 4.442, "c_over_a": 1.374, "mean_u": 0.4999, "least_and_most_buckling_of_a_column_A": [-0.01, 0.01], "volume_per_cation_site_A3": 20.09, "by_element": {"Al": {"coordination": 3.8, "bond_A": 1.877, "bader_charge_e": 2.52}, "Gd": {"coordination": 4.6, "bond_A": 2.198, "bader_charge_e": 1.84}, "N": {"coordination": 3.6, "bond_A": 1.882, "bader_charge_e": -2.46}}, "mean_stress_in_the_plane_GPa": -17.4}, "gap_eV": {"r²SCAN+rVV10": 2.88, "HSE06": 3.6}}}}, "lowest_free_path_found": {"search": "PET-MAD relaxed 10 paths, towards 1 reversed state. The one that was kept, by its r²SCAN+rVV10 top, began as the route by the layered hexagonal structure, taken by single columns. It has 20 high summits in PET-MAD, of which r²SCAN+rVV10 refined 2.", "barrier_meV_per_formula_unit": {"r²SCAN+rVV10": 67.3, "r²SCAN": 64.5, "PBEsol": 65.2, "LDA": 67.8, "HSE06": 64.2}, "r²SCAN+rVV10": {"barrier_eV_per_cell": 3.23, "barrier_over_the_lowest_uniform_one": 0.23, "columns_at_the_top": {"under a fifth of the way": 13, "on their way": 1, "over four fifths of the way": 10}}, "top": {"r²SCAN+rVV10": {"a_A": 3.232, "c_A": 5.009, "c_over_a": 1.55, "mean_u": 0.4837, "least_and_most_buckling_of_a_column_A": [-0.62, 0.63], "volume_per_cation_site_A3": 22.66, "by_element": {"Al": {"coordination": 3.9, "bond_A": 1.909, "bader_charge_e": 2.49}, "Gd": {"coordination": 4.3, "bond_A": 2.259, "bader_charge_e": 1.9}, "N": {"coordination": 3.7, "bond_A": 1.916, "bader_charge_e": -2.44}}, "mean_stress_in_the_plane_GPa": 6.0}, "gap_eV": {"r²SCAN+rVV10": 3.61, "HSE06": 4.31}}}, "changes": {"from": "AlN with Gd on 8.33% of the cation sites, as a (0001) film at 0% biaxial strain", "the barrier to uniform reversal by the layered hexagonal structure, in meV per formula unit": {"r²SCAN+rVV10": -136.7, "r²SCAN": -133.5, "PBEsol": -134.0, "LDA": -140.1, "HSE06": -134.3, "methods_agree_on_the_sign": "yes"}, "the barrier on the lowest free path found, in meV per formula unit": {"r²SCAN+rVV10": -4.4, "r²SCAN": -3.9, "PBEsol": -5.4, "LDA": -5.6, "HSE06": -4.1, "methods_agree_on_the_sign": "yes"}, "the polarisation that reverses by the layered hexagonal structure, in μC/cm²": {"r²SCAN+rVV10": -9.7, "r²SCAN": -9.5, "PBEsol": -10.3, "LDA": -10.6, "methods_agree_on_the_sign": "yes"}}, "r²SCAN+rVV10_structure_at_the_top_by_the_layered_hexagonal_structure": {"cell_A": [[9.696, 0.0, 0.0], [0.0, 11.196, 0.0], [0.0, 0.0, 8.884]], "fractional_positions": {"Al": "0.9982 0.0030 0.9729; 0.1640 0.2509 0.9733; 0.0022 0.1675 0.2185; 0.1607 0.4170 0.2093; 0.9923 0.0026 0.4726; 0.1602 0.2518 0.4713; 0.0003 0.1679 0.7265; 0.1583 0.4165 0.7344; 0.9968 0.5002 0.9714; 0.1611 0.7507 0.9711; 0.0035 0.6657 0.2188; 0.1599 0.9148 0.2107; 0.9913 0.4993 0.4739; 0.1568 0.7516 0.4750; 0.0003 0.6638 0.7275; 0.1586 0.9164 0.7346; 0.3299 0.9994 0.9729; 0.5028 0.2426 0.9841; 0.3286 0.1694 0.2088; 0.5033 0.4093 0.2147; 0.5074 0.2439 0.4586; 0.3290 0.1635 0.7367; 0.3296 0.5027 0.9759; 0.4993 0.7530 0.9606; 0.3275 0.6741 0.2069; 0.4994 0.9227 0.2090; 0.5037 0.7540 0.4882; 0.3265 0.6760 0.7377; 0.5039 0.9199 0.7363; 0.6711 0.9991 0.9718; 0.8345 0.2478 0.9742; 0.6716 0.1627 0.2181; 0.8385 0.4092 0.2174; 0.6757 0.9991 0.4736; 0.8346 0.2481 0.4704; 0.6726 0.1586 0.7261; 0.8396 0.4128 0.7275; 0.6729 0.4975 0.9726; 0.8378 0.7526 0.9629; 0.8389 0.9216 0.2194; 0.6780 0.4966 0.4725; 0.8394 0.7533 0.4851; 0.6721 0.6696 0.7263; 0.8375 0.9184 0.7267", "Gd": "0.3309 0.9984 0.4724; 0.5011 0.4088 0.7243; 0.3292 0.5051 0.4678; 0.6671 0.6706 0.2240", "N": "0.0006 0.0055 0.2160; 0.1644 0.2519 0.2140; 0.0001 0.1652 0.4750; 0.1409 0.4092 0.4682; 0.9992 0.0039 0.7295; 0.1666 0.2513 0.7305; 0.9996 0.1679 0.9698; 0.1630 0.4169 0.9767; 0.9965 0.5016 0.2162; 0.1630 0.7495 0.2139; 0.9991 0.6616 0.4783; 0.1377 0.9083 0.4701; 0.9980 0.4991 0.7291; 0.1598 0.7536 0.7322; 0.9978 0.6649 0.9680; 0.1619 0.9168 0.9756; 0.3290 0.0023 0.2065; 0.5008 0.2414 0.2145; 0.3317 0.1920 0.4704; 0.5244 0.4057 0.4555; 0.3276 0.9962 0.7390; 0.5024 0.2189 0.7265; 0.3306 0.1678 0.9746; 0.4998 0.4132 0.9842; 0.3326 0.5032 0.2054; 0.4776 0.7648 0.2163; 0.3308 0.6971 0.4771; 0.5258 0.9108 0.4778; 0.3101 0.5125 0.7377; 0.5002 0.7513 0.7322; 0.3314 0.6713 0.9689; 0.5014 0.9203 0.9671; 0.6693 0.9971 0.2148; 0.8371 0.2456 0.2231; 0.6715 0.1618 0.4660; 0.8353 0.4120 0.4725; 0.6727 0.9966 0.7307; 0.8324 0.2479 0.7215; 0.6713 0.1647 0.9779; 0.8366 0.4114 0.9723; 0.6720 0.4793 0.2128; 0.8583 0.7632 0.2259; 0.6687 0.6643 0.4897; 0.8349 0.9176 0.4758; 0.6896 0.5076 0.7310; 0.8385 0.7537 0.7217; 0.6692 0.6688 0.9599; 0.8360 0.9166 0.9705"}}, "run_times": ["one route's r²SCAN+rVV10 relaxations and elastic bands in our DFT code, with starts and steps from PET-MAD (96 atoms): 493 s on 8 vCPUs (AMD EPYC).", "a search for paths with PET-MAD, and its r²SCAN+rVV10 saddles in our DFT code, 2 runs (96 atoms): 2,599 to 4,870 s each on 16 vCPUs (AMD EPYC, Intel Xeon).", "r²SCAN+rVV10 single points in our DFT code, with a search for lower electronic states and Bader charges (96 atoms): 276 s on 8 vCPUs (AMD EPYC).", "the phases, bands and saddle relaxed again in r²SCAN, in our DFT code, with steps from PET-MAD (96 atoms): 397 s on 8 vCPUs (AMD EPYC).", "r²SCAN single points in our DFT code, with a search for lower electronic states (96 atoms): 452 s on 8 vCPUs (Intel Xeon).", "the phases, bands and saddle relaxed again in PBEsol, in our DFT code, with steps from PET-MAD (96 atoms): 283 s on 8 vCPUs (AMD EPYC).", "PBEsol single points in our DFT code, with a search for lower electronic states (96 atoms): 225 s on 8 vCPUs (Intel Xeon).", "the phases, bands and saddle relaxed again in LDA, in our DFT code, with steps from PET-MAD (96 atoms): 255 s on 8 vCPUs (AMD EPYC).", "LDA single points in our DFT code, with a search for lower electronic states (96 atoms): 157 s on 8 vCPUs (AMD EPYC).", "HSE06 single points in our DFT code, with a search for lower electronic states (96 atoms): 806 s on 16 vCPUs (Intel Xeon).", "r²SCAN+rVV10 single points in our DFT code, with a search for lower electronic states and Berry phases (96 atoms): 807 s on 8 vCPUs (Intel Xeon).", "r²SCAN single points in our DFT code, with a search for lower electronic states and Berry phases (96 atoms): 662 s on 8 vCPUs (Intel Xeon).", "PBEsol single points in our DFT code, with a search for lower electronic states and Berry phases (96 atoms): 327 s on 8 vCPUs (AMD EPYC).", "LDA single points in our DFT code, with a search for lower electronic states and Berry phases (96 atoms): 116 s on 8 vCPUs (AMD EPYC)."]}